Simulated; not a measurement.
{"formula": "AuIrF6", "space_group": "P-1", "property": "a calculation that gave no result", "of": {"calculation": "a fit to the energies of spin orders", "settings": {"transition": "Curie"}}, "method": {"name": "a fit to the energies of spin orders, for the crystal as relaxed in r²SCAN", "program": "The DFT code for the ground state"}, "notes": ["Those differ slightly, which adds to the error of any difference between the runs, and can by itself fail a check.", "The remaining notes are on the crystal's structure and ground state.", "The magnetic orders were compared without spin–orbit coupling, which is strong on Ir, and can change which is lowest.", "r²SCAN can choose the wrong magnetic order, or give one to a crystal that really has none."], "caution": "The crystal's structure or ground state is in some doubt; see the notes after the results.", "structure": {"cell": {"a": 5.052, "b": 4.972, "c": 5.492, "alpha": 106.83, "beta": 93.1, "gamma": 117.76}, "sites": [["Au", "1a", 0, 0, 0], ["Ir", "1f", 0.5, 0, 0.5], ["F", "2i", 0.14, 0.6125, 0.2839], ["F", "2i", 0.256, 0.1356, 0.7032], ["F", "2i", 0.4382, 0.1946, 0.2529]], "relaxed_in": "r²SCAN", "starting_structure": "a calculated one from the Alexandria database"}, "ground_state": {"method": "r²SCAN", "program": "dft", "energy_above_hull_meV_per_atom": 31, "magnetic_order": "ferromagnetic"}, "notes_on_the_results": {"notes": ["The calculation in r²SCAN gave no ordering temperature. The couplings were to be fitted to the energies of collinear orders. 15 runs were made, in cells of up to 32 atoms, of which 3 are left out, for moments that changed their sizes or directions. The k-meshes have 45 to 180 points. That leaves too few to fix the couplings, so there are no values. Spins that turn over or change size with their order don't follow a Heisenberg model.", "The remaining notes are on the crystal's structure and ground state.", "Without a U, the gap in r²SCAN of a compound with moments on an open d shell can be several times too narrow."]}, "run_times": {"this_calculation": ["r²SCAN single point, 13 runs (spin-polarised): from 10 s (16 atoms, 90 k-points) to 21 s (32 atoms, 45 k-points) on 16 vCPUs (AMD EPYC), summing to 3.1 min.", "r²SCAN single point, 2 runs (spin-polarised): 24 s (8 atoms, 180 k-points) and 36 s (16 atoms, 90 k-points) on 16 vCPUs (AMD EPYC).", "Together these used 65 vCPU-minutes."]}}